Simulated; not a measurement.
{"formula": "C29H20CoN2O3P", "space_group": "C2", "property": "spin–orbit splittings at the band edges", "method": {"name": "r²SCAN with spin–orbit coupling", "program": "dft", "known_error": "In our tests on 11 semiconductors with no atom heavier than tellurium, r²SCAN's split-off energies were typically 5% under the measured ones (in Carrier and Wei, arXiv:cond-mat/0403409), while its gaps are usually too narrow, and its spin splittings have had only one test against measurement (Sakano et al., arXiv:1205.3005)."}, "notes": ["The bands, and so the gap, were made self-consistent with spin–orbit coupling, with no atom moved.", "Coordinates of k are in the reciprocal axes of the conventional cell.", "The remaining notes are on the crystal's structure and ground state.", "In a crystal of molecules, the gap in r²SCAN+rVV10 was typically 35 to 45% narrower than by G₀W₀ in our tests."], "structure": {"cell": {"a": 18.188, "b": 7.065, "c": 12.956, "beta": 134.34}, "sites": [["N", "4c", 0.2237, -0.0073, 0.155], ["H", "4c", 0.048, 0.8056, 0.8097], ["H", "4c", 0.1038, 0.6003, 0.7205], ["H", "4c", 0.1132, 0.0282, 0.5085], ["H", "4c", 0.1044, 0.2743, 0.8035], ["H", "4c", 0.1321, 0.7916, 0.3045], ["H", "4c", 0.1719, 0.3506, 0.0504], ["H", "4c", 0.2014, 0.3678, 0.5986], ["H", "4c", 0.2599, 0.8289, 0.7055], ["H", "4c", 0.2469, 0.0665, 0.9974], ["H", "4c", 0.2572, 0.5766, 0.5103], ["Co", "2a", 0, 0.9846, 0], ["C", "2a", 0, 0.7324, 0], ["C", "4c", 0.0067, 0.7101, 0.2799], ["C", "4c", 0.025, 0.5944, 0.6708], ["C", "4c", 0.0335, 0.1158, 0.1443], ["C", "4c", 0.0453, 0.4677, 0.4425], ["C", "4c", 0.101, 0.1674, 0.6448], ["C", "4c", 0.1081, 0.7024, 0.3447], ["C", "4c", 0.1442, 0.0398, 0.6164], ["C", "4c", 0.1379, 0.1762, 0.7817], ["C", "4c", 0.1378, 0.9853, 0.0949], ["C", "4c", 0.147, 0.4618, 0.5084], ["C", "4c", 0.1781, 0.5803, 0.4593], ["C", "4c", 0.2192, 0.0609, 0.8914], ["C", "4c", 0.2263, 0.9277, 0.7268], ["C", "4c", 0.2359, 0.4395, 0.1357], ["P", "2b", 0, 0.3175, 0.5], ["O", "2a", 0, 0.5706, 0], ["O", "4c", 0.0561, 0.2022, 0.2377]], "relaxed_in": "r²SCAN+rVV10", "starting_structure": "a measured one from the Crystallography Open Database"}, "values": {"r²SCAN_gap_without_the_coupling_eV": 3.6, "r²SCAN_gap_with_the_coupling_eV": 3.6, "valence_top_at": "near k = (0.17, 0, −0.5)", "conduction_bottom_at": "near k = (0, 0.47, 0)", "valence_spin_splitting_meV": 2, "valence_spin_splitting_coefficient_α_eV_Å": "under 0.05", "conduction_spin_splitting_meV": 0}, "ground_state": {"method": "r²SCAN+rVV10", "program": "dft", "energy_above_hull_meV_per_atom": 290, "magnetic_order": "none"}, "notes_on_the_results": {"notes": ["Without the coupling, neither edge is a threefold level that lies clear of the other bands, so no split-off energy is given.", "Spins at the valence edge: the band's two branches lie 2.1 meV apart. The edge lies 0.080 Å⁻¹ from the zone-boundary point k = (0, 0, 0.5), where time reversal makes them meet, and under 1 meV higher than the band there. Near that point they have no splitting that is linear in k, or one with a coefficient under 0.05 eV Å. The fit gives about 0.014, which is too small to be resolved here.", "Spins at the conduction edge: the band's two branches lie within 1 meV of each other. The edge is a valley away from the k-points at which time reversal makes them meet, so it has no linear coefficient.", "The remaining notes are on the crystal's structure and ground state.", "Its volume ends 5% smaller than in the measured structure from which it began. The calculation leaves out thermal and zero-point expansion."]}, "run_times": {"this_property": ["r²SCAN single point, 2 runs (56 atoms): 10 s (24 k-points) and 23 s (72 k-points) on 16 vCPUs (AMD EPYC).", "r²SCAN single point with band energies, 2 runs (56 atoms, 24 k-points): 25 s (bands at 38 k-points) and 35 s (bands at 48 k-points) on 16 vCPUs (AMD EPYC).", "r²SCAN+SOC single point with band energies (56 atoms, 24 k-points, with a search for the band edges over many further k-points): 2.0 min on 16 vCPUs (AMD EPYC).", "Together these used 56 vCPU-minutes."]}}